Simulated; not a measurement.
{"formula": "V2NiGe", "space_group": "P2_1/m", "property": "orbital make-up of the electronic states", "method": {"name": "r²SCAN, with Löwdin's projections of the states", "program": "our DFT code", "known_error": "In our tests on 61 crystals, our DFT code and VASP agreed within 0.05 eV on a centre and 1 point on a share nine times in ten, but another choice of orbitals often changes a share by 10 to 60% of itself, and typically moves a centre by 0.1 eV, or by 0.3 for an early metal's d and 0.7 for a metal's p."}, "notes": ["Our DFT code projects the states on free atoms' orbitals, made orthogonal by Löwdin's method, and our own script averages over energy, so counts and shares are approximate.", "A shell's centre is the mean energy of the middle 80% of its filled states, over all its element's atoms, and its marks are the means around their 10% and 90% points. Its count includes its share of the bonds, so a formally empty shell has one too.", "Energies are from the Fermi level, and states are counted down to −12 eV, or −17 for V 3d, Ge 4s and Ge 4p. A shell may have gaps between its marks, so its centre is a mean and needn't be a level. Weight in a distant band can pull a mark far out, and the centre too.", "Densities of states are of both spins, and are converged to about 5%, except beside narrow peaks and in dips. Those at the Fermi level are averaged over about 0.1 eV, so beside a steep edge they take in its tail.", "The rest of the states lies in shells that aren't named, such as most elements' outer s, or in no orbital, as between the atoms. Most metals' empty p shells aren't projected on, so their neighbours' counts and shares take in part of that weight.", "The remaining notes are on the crystal's structure and ground state.", "r²SCAN can give a metal moments that are too large, or that the real one lacks, and can choose the wrong order."], "caution": "The crystal's structure or ground state is in some doubt; see the notes after the results.", "values": {"filled_shells": {"V 3d": {"electrons_per_atom": 4.0, "centre_eV": -1.77, "lower_mark_eV": -4.3, "upper_mark_eV": -0.4}, "Ni 3d": {"electrons_per_atom": 8.8, "centre_eV": -2.35, "lower_mark_eV": -3.8, "upper_mark_eV": -0.8}, "Ge 4s": {"electrons_per_atom": 1.4, "centre_eV": -9.78, "lower_mark_eV": -11.1, "upper_mark_eV": -5.6}, "Ge 4p": {"electrons_per_atom": 3.3, "centre_eV": -4.06, "lower_mark_eV": -6.1, "upper_mark_eV": -1.5}}, "states_at_the_fermi_level_per_eV_per_atom": 0.57, "mean_states_per_eV_per_atom_in_ranges_from_the_fermi_level": {"−1.5 to 0 eV": 1.07, "−0.3 to 0 eV": 0.75, "0 to 0.3 eV": 0.54, "0 to 1.5 eV": 0.65}, "shares_at_the_fermi_level_percent": {"V 3d": 65, "Ni 3d": 23, "Ge 4p": 6, "Ge 4s": 1, "the rest": 6}, "states_at_the_fermi_level_per_eV_per_atom_of_its_element": {"V 3d": 0.74, "Ni 3d": 0.53, "Ge 4s": 0.013, "Ge 4p": 0.13}}, "structure": {"cell": {"a": 5.176, "b": 4.164, "c": 5.191, "beta": 114.54}, "sites": [["V", "2e", 0.1288, 0.25, 0.3536], ["V", "2e", 0.6353, 0.25, 0.3534], ["Ni", "2e", 0.1754, 0.25, 0.8562], ["Ge", "2e", 0.6765, 0.25, 0.8556]], "relaxed_in": "r²SCAN", "starting_structure": "a calculated one from the Alexandria database"}, "ground_state": {"method": "r²SCAN", "program": "our DFT code", "energy_above_hull_meV_per_atom": 36, "magnetic_order": "antiferromagnetic", "kind_of_order_is_decided_in_this_method": false}, "notes_on_the_results": {"notes": ["Within 1.5 eV of the Fermi level the density of states, per eV and atom and averaged over about 0.1 eV, is highest (1.29) at −0.95 eV. Within 1.5 eV of the Fermi level it is lowest (0.39) at +0.70 eV.", "The remaining notes are on the crystal's structure and ground state.", "The magnetic order is undecided, since the lowest states are too close to rank with confidence."]}, "run_times": {"this_property": ["Our DFT code, r²SCAN single point with density of states (16 atoms, 252 k-points, 1,456-point k-mesh for the density of states, spin-polarised): 2.3 min on 16 vCPUs (Intel Xeon)."]}}